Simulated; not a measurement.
{"formula": "CuSeO4", "space_group": "C2/c", "property": "phonon spectrum", "method": {"name": "harmonic phonons by finite displacements in r²SCAN", "program": "The DFT code for the forces and phonopy 4.13 for the interpolation, with our own scripts for the force constants and sums", "known_error": "In our tests of r²SCAN on magnetic insulators, mostly with a U, the highest optical frequency at Γ, without any longitudinal shift, was typically 1% from the measured one and at worst 35% (17 crystals), and the entropy, which lacks the spins' part, up to 22% too low (4)."}, "notes": ["The force constants are from frozen waves at 6 distinct wavevectors, on a superlattice that is at least 9 Å across.", "The LO–TO splitting is from Born charges and ε∞ found by perturbation theory with PBEsol+U, on the crystal as relaxed in PBEsol+U, with a U of 7 eV on Cu, so the longitudinal modes and the highest frequency are less sure than the rest.", "The optical frequencies at Γ are without the shift of the longitudinal modes.", "The sums over the modes are given whether or not the crystal survives to each temperature, and leave out anharmonicity, thermal expansion and the spins' part.", "An instability between the calculated wavevectors could be missed, as could a weak one to a uniform strain.", "The Debye temperature is that of a Debye spectrum with the same mean frequency, and can lie far from the usual one, which rests on the sound waves.", "The dispersion's lines are in the reciprocal axes of the conventional cell, and run from Γ up to the wave that doubles the primitive cell. A point with * is interpolated, which is least sure for the lowest branches, and can make a real mode imaginary. At ζ = 0 the longitudinal modes have their shift for that direction. On a superlattice under 10 Å across, a low mode with * can be off by half or more, as one was in our test of HfVGe. Here the interpolation may well make the lowest modes too soft.", "Wavevectors q are in the reciprocal axes of the conventional cell.", "The remaining notes are on the crystal's structure and ground state.", "r²SCAN binds monovalent Cu in oxides too weakly against divalent Cu and the metal, by about 0.1 eV for each Cu atom in our test against measurement. So it makes Cu₂O unstable against CuO and Cu, though the real one is stable.", "r²SCAN can choose the wrong magnetic order, or give one to a crystal that really has none."], "caution": "Some of these results are doubtful; see the notes after them.", "structure": {"cell": {"a": 7.896, "b": 5.691, "c": 7.679, "beta": 96.35}, "sites": [["Cu", "4c", 0.25, 0.25, 0], ["Se", "4e", 0, 0.0754, 0.25], ["O", "8f", 0.0242, 0.2397, 0.0768], ["O", "8f", 0.1766, 0.0816, 0.787]], "relaxed_in": "r²SCAN", "starting_structure": "a calculated one from the Alexandria database"}, "values": {"has_imaginary_modes": false, "highest_frequency_cm-1": 899, "optical_frequencies_at_gamma_cm-1": [103, 106, 111, 125, 151, 176, 183, 203, 203, 236, 239, 271, 278, 287, 305, 327, 328, 399, 439, 450, 458, 476, 502, 517, 521, 808, 815, 816, 823, 824, 830, 832, 887], "highest_longitudinal_frequency_at_gamma_cm-1": 896, "frequencies_at_zone_boundary_cm-1": {"q = (1, 0, 0)": [31, 80, 95, 102, 114, 118, 122, 138, 177, 188, 197, 207, 216, 228, 257, 273, 296, 309, 315, 364, 369, 425, 452, 498, 499, 504, 514, 538, 814, 815, 816, 828, 828, 847, 871, 898], "q = (0, 0, 1/2)": [35, 35, 79, 79, 90, 90, 141, 141, 174, 174, 209, 209, 241, 241, 282, 282, 294, 294, 330, 330, 417, 417, 453, 453, 505, 505, 523, 523, 811, 811, 823, 823, 830, 830, 888, 888], "q = (1/2, 1/2, 0)": [36, 61, 79, 87, 93, 125, 151, 152, 166, 176, 189, 208, 219, 240, 276, 284, 287, 293, 321, 355, 402, 408, 454, 461, 507, 509, 518, 526, 810, 819, 820, 822, 826, 835, 864, 898], "q = (1/2, 1/2, 1/2)": [37, 50, 77, 93, 96, 128, 135, 162, 168, 186, 189, 196, 227, 238, 266, 283, 289, 306, 311, 353, 382, 434, 445, 482, 498, 504, 514, 532, 813, 814, 822, 822, 827, 841, 862, 896], "q = (1, 0, 1/2)": [55, 55, 90, 90, 131, 131, 146, 146, 161, 161, 204, 204, 219, 219, 266, 266, 303, 303, 343, 343, 387, 387, 478, 478, 509, 509, 525, 525, 815, 815, 823, 823, 835, 835, 885, 885]}, "dispersion_cm-1": {"(ζ, 0, 0)": {"ζ = 0": [0, 0, 0, 103, 108, 111, 125, 151, 176, 185, 203, 203, 236, 239, 278, 279, 287, 308, 327, 328, 399, 439, 450, 458, 484, 502, 517, 551, 808, 815, 818, 823, 824, 830, 887, 896], "ζ = 1/2*": [49, 65, 73, 74, 114, 130, 133, 147, 152, 180, 185, 201, 241, 246, 258, 277, 292, 298, 326, 354, 393, 408, 471, 473, 479, 510, 529, 537, 810, 818, 818, 825, 828, 839, 876, 896], "ζ = 1": [31, 80, 95, 102, 114, 118, 122, 138, 177, 188, 197, 207, 216, 228, 257, 273, 296, 309, 315, 364, 369, 425, 452, 498, 499, 504, 514, 538, 814, 815, 816, 828, 828, 847, 871, 898]}, "(0, ζ, 0)": {"ζ = 0": [0, 0, 0, 103, 106, 111, 125, 154, 176, 183, 203, 203, 236, 260, 271, 278, 288, 305, 328, 339, 399, 446, 450, 458, 476, 502, 518, 521, 808, 816, 823, 824, 830, 832, 879, 887], "ζ = 1/2*": [25, 60, 68, 104, 107, 115, 125, 175, 175, 181, 193, 198, 224, 225, 279, 284, 290, 303, 318, 354, 395, 409, 458, 475, 493, 506, 512, 527, 812, 818, 819, 823, 830, 840, 870, 883], "ζ = 1": [31, 80, 95, 102, 114, 118, 122, 138, 177, 188, 197, 207, 216, 228, 257, 273, 296, 309, 315, 364, 369, 425, 452, 498, 499, 504, 514, 538, 814, 815, 816, 828, 828, 847, 871, 898]}, "(0, 0, ζ)": {"ζ = 0": [0, 0, 0, 103, 107, 111, 125, 151, 176, 184, 203, 208, 236, 239, 272, 278, 287, 320, 327, 328, 399, 439, 450, 458, 491, 502, 517, 536, 808, 815, 823, 824, 828, 830, 887, 891], "ζ = 1/4*": [20, 27, 43, 85, 98, 124, 127, 141, 174, 181, 208, 213, 224, 259, 263, 284, 288, 309, 328, 331, 404, 432, 450, 457, 496, 507, 515, 532, 809, 814, 823, 823, 829, 830, 887, 890], "ζ = 1/2": [35, 35, 79, 79, 90, 90, 141, 141, 174, 174, 209, 209, 241, 241, 282, 282, 294, 294, 330, 330, 417, 417, 453, 453, 505, 505, 523, 523, 811, 811, 823, 823, 830, 830, 888, 888]}}, "density_of_states": {"bin_width_cm-1": 50, "percent_of_modes": [3, 8, 9, 10, 7, 10, 6, 4, 4, 8, 9, 0, 0, 0, 0, 0, 17, 6]}, "mean_frequency_cm-1": 397, "mean_frequency_by_element_cm-1": {"Cu": 206, "Se": 331, "O": 461}, "debye_temperature_of_the_mean_frequency_K": 761, "widest_gap_cm-1": 249, "branch_groups": [{"branches": 28, "range_cm-1": [0, 558], "kinetic_energy_percent": {"O": 61, "Cu": 21, "Se": 17}}, {"branches": 6, "range_cm-1": [807, 847], "kinetic_energy_percent": {"O": 87, "Se": 13}}, {"branches": 2, "range_cm-1": [862, 899], "kinetic_energy_percent": {"O": 80, "Se": 20}}], "zero_point_energy_meV_per_atom": 73.8, "vibrational_free_energy_meV_per_atom": {"50 K": 73, "100 K": 71, "200 K": 61, "298 K": 43, "600 K": -45, "1000 K": -216}, "vibrational_entropy_J_per_K_mol_atoms": {"50 K": 2.1, "100 K": 6.1, "200 K": 13.9, "298 K": 20.4, "600 K": 34.8, "1000 K": 46.7}, "isochoric_heat_capacity_J_per_K_mol_atoms": {"50 K": 3.6, "100 K": 8.2, "200 K": 14.4, "298 K": 18.1, "600 K": 22.6, "1000 K": 24.0}, "isochoric_specific_heat_at_298_K_J_per_g_K": 0.525, "mean_on_site_force_constant_N_per_m": {"Cu": 225, "Se": 881, "O": 268}, "rms_displacement_along_one_axis_at_298_K_Å": null, "rms_displacement_along_one_axis_at_0_K_Å": null, "rms_displacement_by_axis_at_298_K_Å": null}, "ground_state": {"method": "r²SCAN", "program": "dft", "energy_above_hull_meV_per_atom": 7, "magnetic_order": "ferromagnetic"}, "notes_on_the_results": {"notes": ["No mode is imaginary at the wavevectors that were calculated. Between them the interpolation dips to 6i cm⁻¹ in a few modes, which is probably its own error.", "The zone's boundary is listed only where a wave doubles the cell. The softest mode there has 50% of its kinetic energy on O and 47% on Cu. O moves furthest.", "The displacements are unsettled and may be far off, and the sums at 50 to 200 K are less sure than the rest, since they rest on the longest waves, which the interpolation makes too soft.", "The forces are those of its calculated ferromagnetic order at 0 K.", "The remaining notes are on the crystal's structure and ground state.", "The crystal lies 7 meV per atom above another structure of this formula, one from the Materials Project in space group Pnma.", "Without a U, the gap in r²SCAN of a compound with moments on an open d shell can be several times too narrow."]}, "run_times": {"this_property": ["r²SCAN single point (12 atoms, 128 k-points, spin-polarised): 42 s on 4 vCPUs (Intel Xeon).", "r²SCAN single point, 90 runs (spin-polarised): from 9 s (12 atoms, 128 k-points) to 86 s (24 atoms, 64 k-points) on 16 vCPUs, summing to 35 min.", "PBEsol+U single point, 5 runs (12 atoms, spin-polarised): from 9 s (36 k-points, light settings) to 42 s (240 k-points) on 4 vCPUs (Intel Xeon), summing to 87 s.", "PBEsol+U search for the lowest filling of the orbitals, 2 runs (12 atoms, 18 k-points, spin-polarised, light settings): 10 to 47 s each on 4 vCPUs (Intel Xeon).", "PBEsol+U relaxation (12 atoms, 63 k-points, spin-polarised, 7 steps): 13 s on 16 vCPUs (Intel Xeon).", "PBEsol+U single point with band energies, 3 runs (12 atoms, 240 k-points, spin-polarised): from 6 s (bands at 26 k-points) to 27 s (bands at 121 k-points) on 16 vCPUs, summing to 46 s.", "PBEsol+U DFPT permittivity and Born charges with their ground state (12 atoms, 96 k-points, further k-points of its own for the field's response, spin-polarised): 34 s on 16 vCPUs (Intel Xeon).", "phonopy, phonon spectrum and thermal properties from given force constants (12 atoms): 8 s on 4 vCPUs (Intel Xeon).", "phonopy, phonon density of states from given force constants (12 atoms): 4 s on 4 vCPUs (Intel Xeon).", "phonopy, phonon dispersion from given force constants (12 atoms): 1 s on 4 vCPUs (Intel Xeon).", "Together these used 10 vCPU-hours."]}}